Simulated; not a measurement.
{"formula": "Sr2YSbO6", "space_group": "P2_1/c", "property": "surface energy and band edges", "of": {"face": "(1 0 -1)", "termination": "O, with O at 0.18 Å and O at 0.89 Å beneath it as cut"}, "method": {"name": "r²SCAN on a slab, with HSE06 for the band edges that are marked so", "program": "dft", "known_error": "In our tests on ten faces, ionisation energies were on average 0.4 eV off in HSE06 and 0.8 in r²SCAN, and up to 1.1 and 1.7 too low (MgO), and seven faces' affinities 0.3 and 0.4 eV off on average, and up to 0.9 and 1.2; the surface energy is untested."}, "notes": ["The band edges are the crystal's own, and leave out the face's states in the gap.", "The cut breaks 12.4 Sr–O (2.53 to 2.80 Å), 4.1 Sb–O (1.99 Å) and 4.1 Y–O (2.24 Å) bonds per nm², besides 4.1 Sr–O (3.32 Å) contacts, for the two new faces together.", "The slab is bare and stoichiometric. A learned potential (PET-OMat) chose its cut and starting positions, from which r²SCAN relaxed it, with its middle held. A reconstruction may have been missed.", "The values leave out spin–orbit coupling.", "The remaining notes are on the crystal's structure and ground state.", "The gap in r²SCAN is typically 20 to 30% too narrow, by our tests."], "caution": "The crystal's structure or ground state is in some doubt; see the notes after the results.", "values": {"surface_energy_J_per_m2": 1.37, "ionisation_energy_eV": 6.36, "electron_affinity_eV": 1.57, "ionisation_energy_hse06_eV": 7.11, "electron_affinity_hse06_eV": 1.33, "gap_at_face_eV": 2.88, "filled_surface_states_above_valence_top_eV": 0.6, "empty_surface_states_below_conduction_bottom_eV": 1.31, "tensile_surface_stress_averaged_over_directions_N_per_m": 1.3, "outer_atoms_move_out_from_slab_middle_A": {"O": -0.36}}, "structure": {"cell": {"a": 5.814, "b": 5.865, "c": 10.07, "beta": 125.03}, "sites": [["Sr", "4e", 0.2583, 0.0328, 0.7505], ["Y", "2a", 0, 0, 0], ["Sb", "2d", 0.5, 0, 0.5], ["O", "4e", 0.1893, 0.0201, 0.2651], ["O", "4e", 0.2683, 0.7008, 0.039], ["O", "4e", 0.3438, 0.228, 0.0414]], "relaxed_in": "r²SCAN", "starting_structure": "a calculated one from the Materials Project", "slab": {"atoms": 60, "thickness_A": 17.4, "surface_cell": {"a": 5.86, "b": 8.25, "gamma": 90.0}}}, "ground_state": {"method": "r²SCAN", "program": "dft", "energy_above_hull_meV_per_atom": 0, "magnetic_order": "none"}, "notes_on_the_results": {"notes": ["The remaining notes are on the crystal's structure and ground state.", "Learned potentials relaxed some other structures of this formula and put them higher, and DFT didn't calculate them, so one may still be lower."]}, "run_times": {"this_property": ["The learned potential PET-OMat, first guess at the structure, which DFT may not use (20 atoms): 8 s on 4 vCPUs (AMD EPYC).", "The learned potential PET-OMat, screening and relaxations of candidate slabs, 3 runs (at most 128 atoms): from 86 s (1 face) to 8.1 min (14 faces) on 16 vCPUs, summing to 11 min.", "r²SCAN single point, 8 runs (cell with vacuum): from 18 s (40 atoms, 9 k-points) to 51 s (60 atoms, 16 k-points) on 16 vCPUs (AMD EPYC), summing to 4.5 min.", "r²SCAN single point, 5 runs: from 14 s (20 atoms, 60 k-points) to 49 s (40 atoms, 6 k-points, cell with vacuum) on 4 vCPUs, summing to 2.4 min.", "r²SCAN relaxation in a fixed cell, 6 runs (cell with vacuum): from 26 s (40 atoms, 6 k-points, 5 steps) to 38 s (60 atoms, 6 k-points, 7 steps) on 16 vCPUs, summing to 3.3 min.", "r²SCAN single point with band energies, 3 runs (60 atoms, cell with vacuum): from 79 s (12 k-points, bands at 22 k-points) to 2.1 min (12 k-points, bands at 29 k-points) on 16 vCPUs (AMD EPYC), summing to 5.4 min.", "r²SCAN single point with band energies, 2 runs (20 atoms, 24 k-points, bands at 1 k-point): 10 to 11 s each on 4 vCPUs (AMD EPYC).", "HSE06 single point with band energies (20 atoms, 24 k-points, bands at 4 k-points): 20 s on 16 vCPUs (AMD EPYC).", "HSE06 single point, 3 runs (40 atoms, cell with vacuum): from 11 min (6 k-points) to 11 min (9 k-points) on 16 vCPUs (AMD EPYC), summing to 33 min.", "Together these used 16 vCPU-hours.", "These runs were for 3 cuts of its faces together."]}}